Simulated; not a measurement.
{"title": "Re dissolved in TiSi", "series": ["Guests in TiSi, between the sites", "Guests in TiSi, on the Si site", "Guests in TiSi, on the Ti site", "Re in silicides, between the sites", "Re in silicides, on a metal's site", "Re in silicides, on a non-metal's site"], "method": "Plane-wave PAW DFT in our DFT code, in a neutral periodic cell of the ideal crystal, of fixed size, at 0 K, with no zero-point energy or spin–orbit coupling. The learned potential PET-MAD-S 1.6 proposed starting structures, and gives none of the values. r²SCAN relaxed them with quicker settings: a 2×2×2 k-mesh, a smearing of 0.2 eV, coarser grids, larger cores for a host's late metals, and plane waves that fade out around 390 eV. r²SCAN's energies are single points at those structures, on a 6×6×5 mesh (interpolated from a coarser one) with that cutoff at 450 eV and a search for lower electronic and magnetic states, and are extrapolated from a smearing of 0.1 eV to none. PBEsol, RPBE and optB86b-vdW gave single points on the coarse mesh, with spin only where r²SCAN has moments and with those structures stretched to each one's own lattice, and take r²SCAN's correction for the mesh.", "definitions": "A solution energy is that of putting one guest atom in the crystal, and is positive where that costs energy. The guest comes from hexagonal close-packed Re. A removed host atom goes to a reservoir at either of two limits. Each is where the host meets that pure element (hexagonal close-packed Ti; diamond-cubic Si) or, if that comes first, where the other element's vacancies cost nothing. Each method has its own limits, which are named as in r²SCAN. These are outer bounds, which ignore antisites, the host's other compounds and any that the guest would form. A relaxation volume is by how much the defect would swell the crystal at a fixed shape (which the bulk modulus also assumes), from the cell's pressure. The strain energy is roughly what that swelling would take off the solution energy, and hasn't been taken off. A route's highest saddle includes the making of any vacancy, and so is its activation energy in equilibrium, along its easiest direction. Routes and sites that aren't listed aren't compared, and may be lower.", "known_errors": "These solution energies haven't been checked against measurements. Interstitials' barriers in compounds haven't been checked against measurements. In compounds, activation energies were on average 51% off the measured ones, and 9 of 10 were too high. That misses our mark for the values. In tests, a final mesh 1.6 times as dense moved 9 solution energies by 0.03 eV on average (0.9% of their size, and 0.06 eV at most). Cells of twice the size moved 15 solution energies by 0.05 eV on average (1.4% of their size, and 0.19 eV at most). VASP in our DFT code's place moved 9 solution energies by 0.01 eV on average (0.3% of their size, and 0.03 eV at most).", "host": {"name": "TiSi", "structure": "FeB type", "space_group": "Pnma (62)", "r²SCAN lattice constants, Å": [6.507, 3.631, 4.99], "r²SCAN bulk modulus, GPa": 155, "supercell": "96 sites, at least 11.91 Å from their images", "formation energy, eV per atom": {"r²SCAN": -0.81, "PBEsol": -0.85, "RPBE": -0.74, "optB86b-vdW": -0.77}, "r²SCAN mean Bader charges, e": {"Ti": 1.26, "Si": -1.26}, "r²SCAN chemical potentials, in eV from the pure elements'": {"Ti-rich": {"Ti": 0.0, "Si": -1.61}, "Si-rich": {"Ti": -1.61, "Si": 0.0}}}, "sites": {"on the Ti site": {"solution energy, eV": {"against pure Ti": {"r²SCAN": 1.8, "PBEsol": 1.77, "RPBE": 1.75, "optB86b-vdW": 1.81}, "Ti-rich": {"r²SCAN": 1.8, "PBEsol": 1.77, "RPBE": 1.75, "optB86b-vdW": 1.81}, "Si-rich": {"r²SCAN": 0.19, "PBEsol": 0.06, "RPBE": 0.27, "optB86b-vdW": 0.26}}, "agreement": "r²SCAN, PBEsol, RPBE and optB86b-vdW put its value against pure Ti from 1.75 to 1.81 eV, a spread of 3% of r²SCAN's value.", "in r²SCAN": {"guest's nearest atoms' distances, Å": {"Si": [2.51, 2.54, 2.55, 2.55, 2.56, 2.7, 2.74], "Ti": [3.2, 3.21, 3.23, 3.24, 3.24, 3.24]}, "guest's Bader charge, e": -0.48, "guest's Bader volume, Å³": 19.6, "guest's moment, μB": 0.0, "relaxation volume, Å³": -4.3, "those distances in the perfect crystal, Å": {"Si": [2.56, 2.57, 2.57, 2.57, 2.57, 2.72, 2.76], "Ti": [3.19, 3.19, 3.23, 3.23, 3.23, 3.23]}, "guest's distance from the site, Å": 0.02, "largest move of a host atom, Å": 0.06, "strain energy of the fixed cell, eV": 0.01, "atoms around the guest (x y z from it, Å)": "Si -0.85 0.00 -2.37; Si 1.79 -1.81 0.07; Si 1.79 1.81 0.07; Si -1.42 -1.80 1.12; Si -1.42 1.81 1.12; Si -0.85 0.00 2.57; Si 2.37 0.00 -1.37; Ti -2.31 -1.81 -1.28; Ti -2.31 1.82 -1.28; Ti 0.96 -1.82 2.50; Ti 0.96 1.82 2.50; Ti 0.95 -1.83 -2.50; Ti 0.95 1.84 -2.50; Ti 3.21 0.00 1.22; Ti -3.25 0.00 1.20"}}, "on the Si site": {"solution energy, eV": {"against pure Si": {"r²SCAN": 2.41, "PBEsol": 2.65, "RPBE": 2.3, "optB86b-vdW": 2.4}, "Ti-rich": {"r²SCAN": 0.8, "PBEsol": 0.94, "RPBE": 0.82, "optB86b-vdW": 0.86}, "Si-rich": {"r²SCAN": 2.41, "PBEsol": 2.65, "RPBE": 2.3, "optB86b-vdW": 2.4}}, "agreement": "r²SCAN, PBEsol, RPBE and optB86b-vdW put its value against pure Si from 2.30 to 2.65 eV, a spread of 15% of r²SCAN's value.", "in r²SCAN": {"guest's nearest atoms' distances, Å": {"Si": [2.48, 2.48], "Ti": [2.5, 2.56, 2.56, 2.58, 2.58, 2.83, 2.84]}, "guest's Bader charge, e": -1.64, "guest's Bader volume, Å³": 22.8, "guest's moment, μB": 0.0, "relaxation volume, Å³": 6.8, "those distances in the perfect crystal, Å": {"Si": [2.39, 2.39], "Ti": [2.56, 2.57, 2.57, 2.57, 2.57, 2.72, 2.76]}, "guest's distance from the site, Å": 0.12, "largest move of a host atom, Å": 0.07, "strain energy of the fixed cell, eV": 0.02, "atoms around the guest (x y z from it, Å)": "Si -0.58 1.83 1.57; Si -0.58 -1.83 1.57; Ti 0.84 0.00 -2.35; Ti -1.44 -1.87 -1.00; Ti -1.44 1.87 -1.00; Ti 1.77 -1.86 0.23; Ti 1.77 1.86 0.23; Ti -2.40 0.00 1.51; Ti 0.82 0.00 2.72; Si 3.17 0.00 -0.91; Si -3.23 0.00 -0.92"}}, "added, as an interstitial": {"solution energy, eV": {"r²SCAN": 5.02, "PBEsol": 5.02, "RPBE": 4.68, "optB86b-vdW": 4.9}, "agreement": "r²SCAN, PBEsol, RPBE and optB86b-vdW put it from 4.68 to 5.02 eV, a spread of 7% of r²SCAN's value.", "in r²SCAN": {"form": "The guest is on a site of Si, 0.11 Å from its centre. An atom of Si (2.3 Å from the guest) lies off the sites, 2.31 Å from an atom of Ti.", "guest's nearest atoms' distances, Å": {"Si": [2.33, 2.48, 2.48], "Ti": [2.49, 2.6, 2.6, 2.69, 2.69, 2.89, 2.93]}, "guest's Bader charge, e": -1.56, "guest's Bader volume, Å³": 21.6, "guest's moment, μB": 0.0, "relaxation volume, Å³": 24.3, "atoms around the guest (x y z from it, Å)": "Si -2.03 0.00 1.15; Si 0.70 -1.85 1.50; Si 0.70 1.85 1.50; Ti -0.75 0.00 -2.38; Ti 1.51 1.83 -1.07; Ti 1.51 -1.83 -1.07; Ti -1.67 -2.10 0.10; Ti -1.67 2.10 0.10; Ti 2.50 0.00 1.45; Ti -0.48 0.00 2.89; Si -3.13 0.00 -0.97; Si 3.31 0.00 -0.99", "strain energy of the fixed cell, eV": 0.2}}}, "compared": {"Ti-rich": {"lowest of these sites": {"r²SCAN": "Si site", "PBEsol": "Si site", "RPBE": "Si site", "optB86b-vdW": "Si site"}, "each route's highest saddle over the guest on its lowest site, eV": {"as an interstitial": {"r²SCAN": 5.45, "PBEsol": 5.2, "RPBE": 5.06, "optB86b-vdW": 5.15}, "by Ti vacancies": {"r²SCAN": 7.52, "PBEsol": 7.47, "RPBE": 6.87, "optB86b-vdW": 7.2}}, "lowest of these routes": {"r²SCAN": "as an interstitial", "PBEsol": "as an interstitial", "RPBE": "as an interstitial", "optB86b-vdW": "as an interstitial"}}, "Si-rich": {"lowest of these sites": {"r²SCAN": "Ti site", "PBEsol": "Ti site", "RPBE": "Ti site", "optB86b-vdW": "Ti site"}, "each route's highest saddle over the guest on its lowest site, eV": {"as an interstitial": {"r²SCAN": 6.06, "PBEsol": 6.08, "RPBE": 5.61, "optB86b-vdW": 5.74}, "by Ti vacancies": {"r²SCAN": 4.91, "PBEsol": 4.93, "RPBE": 4.46, "optB86b-vdW": 4.7}}, "lowest of these routes": {"r²SCAN": "by Ti vacancies", "PBEsol": "by Ti vacancies", "RPBE": "by Ti vacancies", "optB86b-vdW": "by Ti vacancies"}}}, "run_times": ["r²SCAN relaxation of the perfect supercell, in our DFT code (96 atoms): 67 s on 16 vCPUs (AMD EPYC).", "r²SCAN single points at the full cutoff, on the fine mesh with a search for lower electronic states, and on the coarse mesh, in our DFT code, 10 runs (96 to 97 atoms): 24 to 56 s each on one H100.", "single points in PBEsol, RPBE, optB86b-vdW, in our DFT code, 4 runs (96 to 97 atoms): 9 to 61 s each on one H100.", "relaxations of a reference crystal or molecule in each functional, in our DFT code, 8 runs (2 to 8 atoms): 6 to 63 s each on 8 vCPUs (AMD EPYC).", "a search for single sites' forms with the learned potential PET-MAD-S 1.6, which only proposes structures, 2 runs (96 atoms): 65 to 72 s each on 4 vCPUs (AMD EPYC).", "r²SCAN relaxations of one site, in our DFT code, 2 runs (96 atoms): 176 to 193 s each on 8 vCPUs (AMD EPYC 9755).", "a search for forms and paths with the learned potential PET-MAD-S 1.6, which only proposes structures (97 atoms): 1,243 s on 8 vCPUs (Intel Xeon).", "a stretch of the search for the lowest path, which is many r²SCAN relaxations and elastic bands, in our DFT code (97 atoms): 373 s on one H100."]}